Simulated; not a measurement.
{"formula": "Ta3Ga2", "space_group": "P4/mbm", "property": "Seebeck coefficient against doping and temperature", "of": {"carriers": "holes"}, "method": {"name": "Boltzmann equation at a constant relaxation time, on r²SCAN's bands with spin–orbit coupling", "program": "The DFT code and BoltzTraP2 26.3.1", "known_error": "In our tests on six undoped semimetals at 300 K, it had the wrong sign in four, and missed the measured coefficients by 9 to 177 μV/K. In later tests with the DFT code on ScAs and WSi₂, whose bands overlap by over 1 eV, it had the right signs, and missed their small coefficients by up to 7 μV/K. Our only test on a doped crystal whose bands overlap by over 0.1 eV in r²SCAN was Cu₃SbSe₄, which is really a semiconductor, and there it missed measured coefficients by up to 340 μV/K."}, "notes": ["Each mass is that of one parabolic band with as many holes and the same conductivity or Seebeck coefficient. Those are of the holes alone, and count the undoped crystal's own among them.", "The values without an axis are for grains of all orientations side by side.", "While one sign of carrier conducts, the coefficient depends on how the relaxation time changes with energy, and not on its length. The second set of values has scattering in proportion to the density of states, which in doped crystals missed measurements by more, nearly always falling short, and sometimes had the wrong sign. Among undoped semimetals it had the measured sign in CoSi, NbP, NbAs, TaAs and ScAs, but on r²SCAN's bands not in Fe₂VAl.", "Doping only moves the Fermi level in the static crystal's bands, which is crude at 10²¹ per cm³. Phonon drag and polarons are left out, and whether the crystal can be so doped or so heated isn't calculated."], "caution": "Some of these results are doubtful; see the notes after them.", "values": {"net_doping_per_cm3": [1e+18, 1e+19, 1e+20, 1e+21], "seebeck_coefficient_microvolt_per_K": {"300 K": [8, 8, 8, 7], "600 K": [17, 17, 17, 15], "900 K": [24, 24, 24, 22]}, "seebeck_coefficient_with_scattering_by_density_of_states_microvolt_per_K": {"300 K": [5, 5, 4, 2], "600 K": [7, 7, 6, 4], "900 K": [7, 7, 7, 5]}, "seebeck_coefficient_by_axis_microvolt_per_K": {"a": {"300 K": [6, 6, 6, 6], "600 K": [13, 13, 13, 13], "900 K": [18, 18, 18, 19]}, "c": {"300 K": [10, 10, 10, 8], "600 K": [20, 20, 20, 17], "900 K": [29, 29, 28, 25]}}, "conductivity_over_relaxation_time_1e18_per_ohm_m_s": {"300 K": [280, 280, 280, 290], "600 K": [270, 270, 280, 290], "900 K": [270, 270, 270, 290]}, "conductivity_over_relaxation_time_by_axis_1e18_per_ohm_m_s": {"a": {"300 K": [180, 180, 180, 190], "600 K": [180, 180, 180, 190], "900 K": [180, 180, 180, 190]}, "c": {"300 K": [470, 470, 470, 500], "600 K": [460, 460, 460, 490], "900 K": [450, 450, 450, 480]}}, "undoped_seebeck_coefficient_microvolt_per_K": {"300 K": 8, "600 K": 17, "900 K": 24}, "undoped_seebeck_coefficient_with_scattering_by_density_of_states_microvolt_per_K": {"300 K": 5, "600 K": 7, "900 K": 7}, "undoped_seebeck_coefficient_by_axis_microvolt_per_K": {"a": {"300 K": 6, "600 K": 13, "900 K": 18}, "c": {"300 K": 10, "600 K": 20, "900 K": 29}}, "undoped_conductivity_over_relaxation_time_1e18_per_ohm_m_s": {"300 K": 280, "600 K": 270, "900 K": 270}, "undoped_conductivity_over_relaxation_time_by_axis_1e18_per_ohm_m_s": {"a": {"300 K": 180, "600 K": 180, "900 K": 180}, "c": {"300 K": 470, "600 K": 460, "900 K": 450}}, "undoped_carriers_of_each_sign_per_cm3": {"300 K": 6.4e+21, "600 K": 6.4e+21, "900 K": 6.4e+21}, "fermi_level_below_the_valence_band_top_eV": {"300 K": [0.86, 0.86, 0.87, 0.91], "600 K": [0.86, 0.86, 0.86, 0.91], "900 K": [0.85, 0.85, 0.86, 0.91]}, "conductivity_mass_in_electron_masses": {"300 K": [1.1, 1.1, 1.1, 1.1], "600 K": [1.1, 1.1, 1.1, 1.1], "900 K": [1.1, 1.1, 1.1, 1.1]}, "seebeck_mass_in_electron_masses": {"300 K": [1.5, 1.5, 1.5, 1.3], "600 K": [1.6, 1.6, 1.6, 1.5], "900 K": [1.5, 1.5, 1.5, 1.5]}, "highest_power_factor_over_relaxation_time_1e10_W_per_m_K2_s": {"300 K": 1.9, "600 K": 7.8, "900 K": 16}, "doping_at_that_power_factor_per_cm3": {"300 K": 1e+17, "600 K": 1e+17, "900 K": 1e+17}, "seebeck_coefficient_at_that_power_factor_microvolt_per_K": {"300 K": 8, "600 K": 17, "900 K": 24}, "overlap_of_these_bands_eV": 2.24}, "structure": {"cell": {"a": 6.854, "c": 3.495}, "sites": [["Ta", "2a", 0, 0, 0], ["Ta", "4h", 0.1753, 0.6753, 0.5], ["Ga", "4g", 0.3744, 0.8744, 0]], "relaxed_in": "r²SCAN", "starting_structure": "a calculated one from the Materials Project"}, "ground_state": {"method": "r²SCAN", "program": "dft", "energy_above_hull_meV_per_atom": 0, "magnetic_order": "none"}, "notes_on_the_results": {"notes": ["The undoped crystal's own electrons and holes change the coefficient by 10 μV/K or more up to 10²¹ per cm³ at 300 K, up to 10²¹ at 600 K and up to 10²¹ at 900 K, and the second set's often at heavier doping and lower temperature too. Those values hang on the overlap, and on giving electrons and holes the same relaxation time. HSE06 gives these bands no gap.", "The bands have an overlap of 2.24 eV, against an overlap of 2.40 eV without spin–orbit coupling. A narrow gap or an overlap can change much with the method, and these results with it.", "Within 0.3 eV of their top, the valence bands have maxima at a point near k = (0, 0, 0.12) (2 valleys). Here k is in the reciprocal axes of the conventional cell. Valleys with a barrier of under 15 meV between them count as one.", "BoltzTraP2 interpolated the bands from 685 k-points that symmetry leaves distinct, and misses further points in and around the overlap by about 4 meV.", "If the real crystal has a gap, even HSE06 may leave it too narrow or closed, since the structure was relaxed without one, which can move the bonds that set it.", "The undoped values hang on the overlap, and the coefficient above all on the assumption that electrons and holes have the same relaxation time.", "The highest power factor is sought among the dopings of 10¹⁷ to 10²¹ per cm³ that give the coefficient the carriers' own sign, and leave the Fermi level within 0.5 eV of the overlap. At 300, 600 and 900 K it is still rising at one of those limits. At 300, 600 and 900 K its coefficient is under 100 μV/K in size, so the carriers' own conduction of heat would leave a poor thermoelectric."]}, "run_times": {"this_property": ["r²SCAN+SOC single point with band energies, 4 runs (10 atoms, 300 k-points): from 21 s (bands at 36 k-points) to 58 s (bands at 246 k-points) on 16 vCPUs (AMD EPYC), summing to 2.8 min.", "BoltzTraP2, band interpolation and Boltzmann transport (10 atoms, 20 bands, 685 irreducible k-points): 21 s on 4 vCPUs (AMD EPYC).", "BoltzTraP2, band interpolation and search for valleys (10 atoms, 20 bands, 685 irreducible k-points): 13 s on 4 vCPUs (AMD EPYC).", "Together these used 47 vCPU-minutes."]}}